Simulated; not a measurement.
{"material": "A free film of wurtzite (P6₃mc) AlN with (10-10) faces, 8 layers of cations thick, at its crystal's own lattice, bare", "series": ["A free film of wurtzite (P6₃mc) AlN with (10-10) faces, at its crystal's own lattice, bare. What changes is the thickness.", "A free film of a compound in the phase wurtzite (P6₃mc) with (10-10) faces, 8 layers of cations thick, at its crystal's own lattice, bare. What changes is the compound."], "method": "Plane-wave PAW DFT in VASP 6.6.1, with static nuclei and a 600 eV cutoff, on a neutral periodic film of Al16N16 with 14 Å of vacuum and a dipole correction. It was cut from the crystal's r²SCAN+rVV10 structure (indexed on a cell of 3.102, 3.102 and 4.970 Å at 90.0°, 90.0° and 120.0°), with a face of 3.102 × 4.970 Å at 90.0°. Energies are on a 4×2 k-mesh that is shifted off Γ. Levels are on a 4×4 one with Γ, which can miss a band's edge, and so are HSE06's energies, as differences from r²SCAN+rVV10's. One-shot HSE06 is HSE06's energy and levels on r²SCAN+rVV10's orbitals, without self-consistency. There is no vibrational energy, substrate or electrode. The learned potential PET-MAD, with an electrostatic term of ours, relaxed 231 arrangements of a face on 2 cuts of the crystal, with the inside held, and then 27 whole films. It also relaxed 1 start made from the forms that like films take at another thickness or strain, in a smaller cell or in a like compound. With steps from PET-MAD, r²SCAN+rVV10 relaxed 3 structures, and this is the lowest that keeps the phase. The others ended +0.00 and +0.00 eV from it. No larger cell was searched, and no other phase unless this film or a like one fell into it. Every atom was free, with no symmetry. The other functionals' values are single points on that structure and on its crystal's. By our own marks, a film keeps its phase if at most a twentieth of its middle layers' bonds break, as few are new, and as vectors they lie within 0.28 Å of the crystal's on average. A bond that moves by over 1.2 Å counts as broken.", "known_errors": ["r²SCAN+rVV10's bare surface energies, as means over Wulff shapes, against 17 measured on oxides, nearly all by calorimetry on powders: 28% off on average (our mark is 25%), and 7 are too large in size; the changes between them are 79% off (mark 50%), and 37 of 49 go the right way. This missed our marks. The measurements disagree too: monoclinic ZrO2 has 3.45 J/m² by its heat of solution (Radha et al., 2009), and 1.93 by that of adsorbing water (Drazin and Castro, 2015).", "r²SCAN+rVV10's shifts of the outer atoms, against 18 from diffraction on TiO2, Al2O3, MgO and ZnO: 64% off on average (our mark is 40%), and 12 are too large in size; 16 of 18 have the right sign. This missed our marks.", "The crystals' ionisation energies in HSE06, one-shot or self-consistent, against 9 from photoemission on oxides and GaN: 7% off on average (our mark is 10%), and 3 are too large in size; the changes between them are 71% off (mark 50%), and 24 of 27 go the right way. This missed our marks.", "A search with twice the effort, from another seed, found a lower form, by over 0.02 J/m², in 0 of 40 bare films that keep their phase. The largest gain was 0.00 J/m², or 0% of their mean surface energy.", "The records give the forms so found, but a film with no such start may have missed as much.", "In PBEsol, Quantum ESPRESSO's energies for each area differ from VASP's by 1.1% on average, in 82 of our bare films.", "On average over the 39 of our bare AlN films that had both, one-shot HSE06 differs from self-consistent HSE06 by 0.2% in the energy for each area, +0.12 eV (+1.9%) in the ionisation energy and +0.01 eV (+0.3%) in the gap."], "thickness_at_the_crystal's_density_nm": 2.15, "r²SCAN+rVV10_phase": "Of the 40 bonds that its middle has as cut, it has broken 0, and it has made 0 new. As vectors they lie 0.01 Å from the crystal's. The coordination there is 4.0. So it keeps its phase.", "energies": {"about": "The film's energy over that of its crystal, for the area of its two faces, so it's their mean.", "surface_energy_J_per_m2": {"r²SCAN+rVV10": 2.643, "r²SCAN": 2.448, "PBEsol": 2.354, "LDA": 2.464, "one-shot HSE06": 2.365, "spread_as_percent_of_the_main_value": 11}, "the_compound's_usual_phase": "wurtzite (P6₃mc)", "the_film's_energy_over_that_phase's_crystal_meV_per_cation": {"r²SCAN+rVV10": 317.9, "r²SCAN": 294.3, "PBEsol": 283.1, "LDA": 296.3, "one-shot HSE06": 284.4}}, "r²SCAN+rVV10_stress": {"about": "The film's stress beyond its crystal's, as the mean of its two faces. It's positive where a face would shrink, and x is along the cell's first axis.", "surface_stress_N_per_m": {"xx": -2.73, "yy": -1.03, "xy": 0.0}}, "r²SCAN+rVV10_polarisation": {"cations'_mean_shift_against_the_anions_along_x_y_and_the_normal_A": {"in_the_crystal": [0.0, 0.588, 0.0], "in_the_film's_middle": [0.0, 0.589, 0.0]}, "about_that_shift": "The film's is the crystal's, plus the mean change in each middle cation's offset from the centre of the 5 anions that are its nearest in the unstrained crystal.", "that_shift_in_the_middle_along_the_crystal's_as_percent_of_it": 100}, "levels_eV": {"the_top's_vacuum_over_the_bottom's": {"r²SCAN+rVV10": 0.0, "r²SCAN": 0.0, "PBEsol": 0.0, "LDA": 0.0}, "about_the_edges": "Against the vacuum beside each face. The film's own edges are its last filled and first empty levels, wherever in the film they lie. The crystal's edges are those of the bulk, placed by the mean potential at the middle layers' cations, so they leave out surface states and confinement.", "the_film's_own_edges": {"r²SCAN+rVV10": {"top": {"ionisation_energy": 5.85, "electron_affinity": 2.62}, "bottom": {"ionisation_energy": 5.84, "electron_affinity": 2.61}, "gap": 3.23}, "one-shot HSE06": {"top": {"ionisation_energy": 6.46, "electron_affinity": 2.46}, "bottom": {"ionisation_energy": 6.45, "electron_affinity": 2.46}, "gap": 4.0}}, "the_crystal's_edges": {"r²SCAN+rVV10": {"top": {"ionisation_energy": 6.25, "electron_affinity": 1.34}, "bottom": {"ionisation_energy": 6.25, "electron_affinity": 1.33}, "gap": 4.92}, "one-shot HSE06": {"top": {"ionisation_energy": 6.82, "electron_affinity": 1.22}, "bottom": {"ionisation_energy": 6.81, "electron_affinity": 1.22}, "gap": 5.6}}}, "r²SCAN+rVV10_structure": {"about": "Coordinations are Hoppe's effective ones, with their weighted bond lengths. An anion's charge is Bader's, with its hydrogens'. A face's anions are those down to 1.2 Å under its outer layer of cations.", "space_group_within_0.05_A": "Pmc2_1", "its_cut_leaves_two_like_faces": true, "the_crystal": {"coordination": 4.0, "bond_A": 1.888, "bader_charge_e": 2.42, "anions": ["2 N on 4 cations at 1.89 Å, -2.42 e"]}, "layers_of_cations_from_the_top": {"coordination": [3.4, 4.0, 4.0, 4.0, 4.0, 4.0, 4.0, 3.4], "bond_A": [1.84, 1.888, 1.888, 1.888, 1.888, 1.888, 1.888, 1.84], "bader_charge_e": [2.38, 2.41, 2.42, 2.42, 2.42, 2.42, 2.41, 2.38]}, "spacings_between_them_A": [2.614, 2.676, 2.684, 2.686, 2.684, 2.675, 2.614], "their_changes_from_the_crystal's_percent": [-2.7, -0.4, -0.1, 0.0, -0.1, -0.4, -2.7], "each_face's_anions_and_any_foreign_ones_inside": {"top": ["1 N on 3 cations at 1.80 Å, -2.33 e", "1 N on 4 cations at 1.88 Å, -2.43 e"], "bottom": ["1 N on 3 cations at 1.80 Å, -2.33 e", "1 N on 4 cations at 1.88 Å, -2.43 e"]}, "cell_A": [[3.102, 0.0, 0.0], [0.0, 4.97, 0.0], [0.0, 0.0, 33.6]], "fractional_positions": {"N": "0.0014 0.8757 0.7917; 0.5014 0.3746 0.7666; 0.5014 0.8809 0.7131; 0.0014 0.3801 0.6865; 0.0014 0.8813 0.6332; 0.5014 0.3813 0.6066; 0.5013 0.8816 0.5533; 0.0013 0.3816 0.5266; 0.0013 0.8815 0.4734; 0.5013 0.3815 0.4467; 0.5012 0.8811 0.3934; 0.0012 0.3810 0.3668; 0.0011 0.8799 0.3135; 0.5012 0.3806 0.2869; 0.5011 0.8744 0.2334; 0.0011 0.3755 0.2083", "Al": "0.0015 0.5237 0.7857; 0.5014 0.9928 0.7689; 0.5014 0.5016 0.7120; 0.0014 0.9972 0.6869; 0.0014 0.5001 0.6330; 0.5014 0.9994 0.6067; 0.5013 0.5000 0.5533; 0.0013 0.9999 0.5267; 0.0013 0.4998 0.4733; 0.5013 0.9999 0.4467; 0.5012 0.4992 0.3933; 0.0012 0.9999 0.3670; 0.0012 0.4970 0.3130; 0.5012 0.0014 0.2880; 0.5011 0.4926 0.2311; 0.0012 0.0234 0.2143"}}, "run_times": ["a crystal's r²SCAN+rVV10 relaxation in VASP, with steps from PET-MAD (4 atoms): 162 s on 8 vCPUs (AMD EPYC).", "a search of the faces with the learned potential PET-MAD, 3 runs (32 atoms): 57 to 146 s each on 16 vCPUs (AMD EPYC, Intel Xeon).", "a film's r²SCAN+rVV10 relaxation in VASP, with steps from PET-MAD, 3 runs (32 atoms): 347 to 503 s each on 16 vCPUs (AMD EPYC, Intel Xeon).", "relaxations with the learned potential PET-MAD, 2 runs (32 atoms): 21 to 24 s each on 8 vCPUs (AMD EPYC, Intel Xeon).", "a film's single points in VASP, in r²SCAN+rVV10, r²SCAN, PBEsol and the LDA, with Bader's charges by critic2 (32 atoms): 541 s on 16 vCPUs (Intel Xeon).", "a film's one-shot HSE06 single point in VASP, after one in r²SCAN+rVV10 (32 atoms): 260 s on 16 vCPUs (Intel Xeon).", "a crystal's single points in VASP, in r²SCAN+rVV10, r²SCAN, PBEsol and the LDA, with Bader's charges by critic2, 2 runs (4 atoms): 93 to 229 s each on 8 vCPUs (AMD EPYC).", "a crystal's one-shot HSE06 single point in VASP, after one in r²SCAN+rVV10, 2 runs (4 atoms): 56 to 73 s each on 8 vCPUs (AMD EPYC)."]}